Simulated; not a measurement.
{"material": "anatase TiO₂ with 1 Sr for Ti and 2 F for O in 16 formula units, in the lowest arrangement found, stress-free", "wanted": "its permittivity, soft modes and gap, as a capacitor's dielectric", "series": ["anatase TiO₂ with 1 Sr for Ti in 16 formula units, made neutral, in the lowest arrangement found, stress-free: what makes it neutral changes", "anatase TiO₂ with 1 M for Ti and 2 F for O in 16 formula units, in the lowest arrangement found, stress-free: M changes", "anatase TiO₂ with n times 1 Sr for Ti and 2 F for O, in the lowest arrangement found, stress-free: the share changes"], "method": "Plane-wave PAW DFT in VASP 6.6.1 (a patched build, r10), at 0 K and without spin, in a neutral periodic cell, Ti₁₅SrO₃₀F₂. It has a cutoff of 600 eV, mostly the GW potentials, a correction for Pulay stress, and 4 k-points, moved a quarter of a step off Γ. The learned potential PET-MAD relaxed all 104 distinct arrangements of the added and missing atoms. It then searched for distortions from 222 shaken starts, and PBEsol relaxed its lowest minimum. The arrangements had two searches, of which the second and longer favoured symmetric ones, and replaced the first only if PBEsol put it 3 meV per formula unit lower. Each functional relaxed the atoms and the lattice itself, and went on downhill wherever a vibration at Γ was unstable, alone or with a strain, whose stiffness was taken from the learned potential. So only distortions with this cell's period were tried. Force constants are by central differences: along all 141 directions in PBEsol, and along the soft and polar ones (21 in r²SCAN+rVV10 and 21 in the LDA) in the others, with PBEsol's between the rest. Optical permittivities and Born charges are by perturbation theory, which VASP doesn't have for meta-GGAs. So each permittivity that is labelled r²SCAN+rVV10 has that functional's structure and forces, but PBEsol's optical part and Born charges on that structure. For fields of 1 MV/cm, the atoms are relaxed at fixed strain under the field's forces on their zero-field Born charges, with the symmetry that the field leaves. Gaps are on a finer mesh through Γ. A hybrid's is for the r²SCAN+rVV10 structure, as PBEsol's gap there plus the hybrid's change from it on a coarse mesh. The dielectric-dependent hybrid is PBE0 with its share of exact exchange set to 1 over PBEsol's mean optical permittivity there.", "definitions": "Permittivities are relative and at fixed strain, for one domain with classical ions at 0 K, and have no part from moving walls, hopping defects or carriers. a, b and c are the conventional axes of the ideal anatase structure, as this cell deforms them. Where it shears them, values along a, b and c are along the three perpendicular directions that lie nearest to them. A mean is a third of the trace. A numerical range is for every force constant being 0.1 eV/Å² stiffer or softer, and a permittivity is given as over a value where a direction that carries a dipole is too flat to resolve. The permittivity between two fields is the change in electric displacement over the change in field, each applied to the relaxed cell. An axis's soft mode is the lowest transverse vibration that gives at least a tenth of the ions' permittivity along it, or else the one that gives most. Where several give about a tenth, a slight change in the forces can change which that is. A negative frequency is an imaginary one. A polar distortion is one that allows a polarisation which the ions on their ideal sites wouldn't, and may be only a dopant's off-centring. Shifts are from the nearest ideal sites, less the anions' mean shift. Their polarisation has no part from the electrons, and includes that of the atoms that move around a dopant or vacancy, which isn't ferroelectricity. Space groups hold within 0.012 Å, and coordinations are Hoppe's effective ones. A cell's framework is the bonds of the cations on Ti's sites, up to 1.3 times each one's mean length. The cell counts as its phase while it keeps most of the ideal framework's bonds, gains few others, and keeps roughly its shape, so it may be tilted, distorted, or rebuilt around a dopant.", "known_errors": ["Against measurements, where the first method is judged by marks that were set beforehand. In these checks alone, a cell with any polar distortion counts as having a 1/ε of 0, since none of the measured crystals is ferroelectric.", "1/ε of rutile, anatase, SnO₂ and GeO₂ at room temperature, in r²SCAN+rVV10, PBEsol and the LDA: 7 values are off by a mean 27%, 31% and 21%, or with signs −23%, −31% and −19% (mark 20%). That misses.", "1/ε of rutile, titanates and BaZrO₃ under 50 K, in r²SCAN+rVV10, PBEsol and the LDA: 6 values are off by a mean 32%, 49% and 31%, or with signs −27%, −49% and −2.7% (mark 20%). That misses.", "1/ε between undoped oxides or their axes, in r²SCAN+rVV10, PBEsol and the LDA: 20 changes are off by 23%, 24% and 26% of their mean size (mark 50%); the sign is right in 20, 20 and 20 of 20 (mark 80%). That passes. Scored again afterwards, with each polar cell's own permittivity: 20 changes are off by 24%, 26% and 26% of their mean size; the sign is right in 20, 19 and 20 of 20.", "1/ε with doping or alloying, in rutile, perovskites and MgO, where Al in rutile has only a sign, in r²SCAN+rVV10, PBEsol and the LDA: 7 changes are off by 132%, 122% and 136% of their mean size (mark 50%); the sign is right in 8, 5 and 7 of 10 (mark 80%). That misses. Scored again afterwards, with each polar cell's own permittivity: 7 changes are off by 62%, 72% and 63% of their mean size; the sign is right in 8, 6 and 7 of 10.", "SrTiO₃'s permittivity between ±1 MV/cm at room temperature, from a fit that is probably extrapolated, and which of two directions in rutile a field lowers more, in r²SCAN+rVV10, PBEsol and the LDA: 1 value is off by 39%, 54% and 17%, or with signs 39%, 54% and 17% (mark 30%); the sign is right in 1, 1 and 1 of 1 (mark 100%). That misses.", "Undoped oxides' soft modes at room temperature, in r²SCAN+rVV10, PBEsol and the LDA: 11 values are off by a mean 17%, 27% and 15%, or with signs −14%, −27% and −9% (mark 15%). That misses.", "Undoped oxides' lattice constants at room temperature, in r²SCAN+rVV10, PBEsol and the LDA: 12 values are off by a mean 0.2%, 0.3% and 1.2%, or with signs −0.2%, −0.3% and −1.2% (mark 0.5%). That passes.", "Undoped oxides' optical permittivity, which for the first method is PBEsol's on its structure, in r²SCAN+rVV10, PBEsol and the LDA: 7 values are off by a mean 15%, 16% and 15%, or with signs 15%, 16% and 15% (mark 10%). That misses.", "Undoped oxides' gaps, mostly optical ones, in HSE06, the dielectric-dependent hybrid, r²SCAN+rVV10, PBEsol and the LDA: 18 values are off by a mean 8%, 6%, 29%, 42% and 40%, or with signs −2.6%, 3.0%, −29%, −42% and −40% (mark 10%); 11 changes are off by 38%, 20%, 38%, 48% and 43% of their mean size (mark 50%); the sign is right in 10, 11, 10, 9 and 10 of 11 (mark 80%). That passes.", "A ferroelectric cell's permittivity is that of one frozen domain. So a dopant or strain that makes it more polar can lower it here, and yet raise it at room temperature, by bringing the Curie point nearer. No such permittivity has a check against measurements.", "A finer k-mesh moved a soft mode's force constant by up to 0.1 eV/Å² in rutile, anatase and SrTiO₃, which is about 3% of a permittivity of 100, and 30% of one of 1,000. Equivalent axes can differ by as much. Four cases were repeated whole on finer meshes, which moved their gaps by under 1%.", "In the first 63 repeats in Quantum ESPRESSO, with other potentials, PBEsol's 1/ε differed by a median 3%. Soft crystals differed more: KTaO₃'s permittivity was about 330 here and 2,500 there, and BaO's 109 and 75.", "A doped cell is one arrangement, and not an average over them. So the arrangement, and the cell's shape, can decide the sign of a change, and of a trend with the share.", "The learned potential slightly favours polar forms. Of the first 135 cells that were searched again from another seed, two ended lower, by 1 and 4 meV per formula unit. "], "static_permittivity_along_a_b_c": {"r²SCAN+rVV10": [48.2, 48.2, 25.1], "PBEsol": [52.0, 52.0, 26.8], "LDA": [43.2, 43.2, 24.7]}, "mean_static_permittivity": {"r²SCAN+rVV10": 40.5, "PBEsol": 43.6, "LDA": 37.0}, "optical_permittivity_along_a_b_c": {"PBEsol on the r²SCAN+rVV10 structure": [6.17, 6.17, 5.82], "PBEsol": [6.16, 6.16, 5.83], "LDA": [6.2, 6.2, 5.85]}, "along b (the most polarisable axis in PBEsol)": {"static_permittivity's_numerical_range": {"r²SCAN+rVV10": [47.3, 49.4], "PBEsol": [50.9, 53.1], "LDA": [42.5, 44.0]}, "permittivity_between_fields_of_±1_MV_per_cm": {"r²SCAN+rVV10": 48.0, "PBEsol": 51.6, "LDA": 43.1}, "polarisation_gained_in_each_field_uC_per_cm2": {"r²SCAN+rVV10": [4.16, 4.16], "PBEsol": [4.48, 4.48], "LDA": [3.73, 3.73]}, "energy_stored_in_each_field_J_per_cm3": {"r²SCAN+rVV10": [2.07, 2.07], "PBEsol": [2.23, 2.23], "LDA": [1.86, 1.86]}}, "soft_mode_along_a_b_c_per_cm": {"r²SCAN+rVV10": [246, 246, 311], "PBEsol": [237, 237, 298], "LDA": [246, 246, 316]}, "its_share_of_the_ions'_permittivity": {"r²SCAN+rVV10": [0.28, 0.28, 0.45], "PBEsol": [0.38, 0.38, 0.46], "LDA": [0.2, 0.2, 0.42]}, "the_cell's_lowest_and_highest_optical_vibration_per_cm": {"PBEsol": [62, 832]}, "gap_eV": {"r²SCAN+rVV10": 2.53, "PBEsol": 2.14, "LDA": 2.12, "HSE06": 3.7, "dielectric-dependent hybrid": 3.64}, "dielectric-dependent_hybrid's_share_of_exact_exchange": 0.165, "space_group": {"r²SCAN+rVV10": "P-4m2", "PBEsol": "P-4m2", "LDA": "P-4m2"}, "a_b_c_A": {"r²SCAN+rVV10": [3.778, 3.778, 10.016], "PBEsol": [3.775, 3.775, 10.025], "LDA": [3.745, 3.745, 9.936]}, "angles_deg": {"r²SCAN+rVV10": [90.0, 90.0, 90.0], "PBEsol": [90.0, 90.0, 90.0], "LDA": [90.0, 90.0, 90.0]}, "volume_per_formula_unit_A3": {"r²SCAN+rVV10": 35.74, "PBEsol": 35.71, "LDA": 34.84}, "mean_polar_shift_of_Ti_along_a_b_c_A": {"r²SCAN+rVV10": [0.0, 0.0, 0.0], "PBEsol": [0.0, 0.0, 0.0], "LDA": [0.0, 0.0, 0.0]}, "what_explains_them_in_r²SCAN+rVV10": {"by_element": {"Ti": {"mean_bond_A": 1.936, "shortest_bond_A": 1.811, "coordination": 5.8, "largest_shift_A": 0.22, "mean_PBEsol_born_charge_along_a_b_c_e": [6.3, 6.3, 5.61]}, "Sr": {"mean_bond_A": 2.406, "shortest_bond_A": 2.405, "coordination": 6.0, "largest_shift_A": 0.0, "mean_PBEsol_born_charge_along_a_b_c_e": [2.49, 2.49, 2.81]}, "O": {"largest_shift_A": 0.56, "mean_PBEsol_born_charge_along_a_b_c_e": [-3.09, -3.09, -2.84]}, "F": {"largest_shift_A": 0.82, "mean_PBEsol_born_charge_along_a_b_c_e": [-2.2, -2.2, -0.87]}}, "framework's_bonds": {"ideal": 96, "lost": 2, "new": 0}, "valence_edge": {"over_the_mean_potential_at_the_oxygen_cores_eV": 122.38, "elements'_shares": {"O": 0.93}}, "conduction_edge": {"over_the_mean_potential_at_the_oxygen_cores_eV": 124.91, "elements'_shares": {"Ti": 0.98}}}, "changes": {"from": "anatase TiO₂, stress-free", "1000 over the mean static permittivity": {"r²SCAN+rVV10": 3.7, "PBEsol": 3.7, "LDA": 4.6, "methods_agree_on_the_sign": "yes"}, "the permittivity between fields of ±1 MV/cm along the most polarisable axis": {"r²SCAN+rVV10": -9.3, "PBEsol": -11.0, "LDA": -10.0, "methods_agree_on_the_sign": "yes"}, "the gap, in eV": {"r²SCAN+rVV10": -0.02, "PBEsol": 0.0, "LDA": 0.01, "HSE06": 0.01, "dielectric-dependent hybrid": 0.14, "methods_agree_on_the_sign": "too close to tell"}}, "r²SCAN+rVV10_structure": {"cell_A": [[7.556, 0.0, 0.0], [0.0, 7.556, 0.0], [0.0, 0.0, 10.016]], "fractional_positions": {"Ti": "0.0000 0.0041 0.9952; 0.2459 0.2500 0.5048; 0.0000 0.2500 0.2500; 0.2475 0.0025 0.7500; 0.0000 0.4959 0.9952; 0.2588 0.7500 0.5208; 0.0000 0.7500 0.2367; 0.2475 0.4975 0.7500; 0.5000 0.9912 0.9792; 0.7541 0.2500 0.5048; 0.5000 0.2500 0.2633; 0.7525 0.0025 0.7500; 0.5000 0.5088 0.9792; 0.7412 0.7500 0.5208; 0.7525 0.4975 0.7500", "Sr": "0.5000 0.7500 0.2500", "O": "0.0000 0.0037 0.1967; 0.2476 0.2500 0.7059; 0.0000 0.2500 0.4568; 0.2474 0.0019 0.9489; 0.2481 0.0026 0.5511; 0.0000 0.2500 0.0432; 0.2463 0.2500 0.3033; 0.0000 0.0024 0.7941; 0.0000 0.4963 0.1967; 0.2525 0.7500 0.7160; 0.2474 0.4981 0.9489; 0.2481 0.4974 0.5511; 0.0000 0.7500 0.0418; 0.2019 0.7500 0.3341; 0.0000 0.4976 0.7941; 0.5000 0.0481 0.1659; 0.7524 0.2500 0.7059; 0.5000 0.2500 0.4582; 0.7526 0.0019 0.9489; 0.7519 0.0026 0.5511; 0.7537 0.2500 0.3033; 0.5000 0.9975 0.7840; 0.5000 0.4519 0.1659; 0.7475 0.7500 0.7160; 0.5000 0.7500 0.4905; 0.7526 0.4981 0.9489; 0.7519 0.4974 0.5511; 0.5000 0.7500 0.0095; 0.7981 0.7500 0.3341; 0.5000 0.5025 0.7840", "F": "0.0000 0.7500 0.5401; 0.5000 0.2500 0.9599"}}, "run_times": ["a search with the learned potential PET-MAD (48 atoms): 414 s on 16 vCPUs (AMD EPYC).", "a search with the learned potential PET-MAD (48 atoms): 564 s on 32 vCPUs (AMD EPYC).", "PBEsol relaxation in VASP, 2 runs (48 atoms): 153 to 187 s each on 32 vCPUs (AMD EPYC, Intel Xeon).", "PBEsol forces on displaced atoms in VASP, 2 runs (48 atoms): 1,607 to 2,592 s each on 32 vCPUs (AMD EPYC, Intel Xeon).", "r²SCAN+rVV10 relaxation in VASP (48 atoms): 1,556 s on 32 vCPUs (AMD EPYC).", "PBEsol permittivity and Born charges by perturbation theory in VASP, 2 runs (48 atoms): 1,402 to 1,893 s each on 32 vCPUs (AMD EPYC).", "r²SCAN+rVV10 forces on displaced atoms in VASP, 2 runs (48 atoms): 1,080 to 1,241 s each on 32 vCPUs (AMD EPYC, Intel Xeon).", "r²SCAN+rVV10 relaxation under constant forces in VASP (48 atoms): 1,538 s on 32 vCPUs (AMD EPYC).", "r²SCAN+rVV10 levels on a fine mesh in VASP (48 atoms): 1,216 s on 32 vCPUs (AMD EPYC).", "PBEsol relaxation under constant forces in VASP (48 atoms): 306 s on 32 vCPUs (AMD EPYC).", "PBEsol levels on a fine mesh in VASP, 2 runs (48 atoms): 799 to 896 s each on 32 vCPUs (AMD EPYC).", "LDA relaxation in VASP (48 atoms): 568 s on 32 vCPUs (AMD EPYC).", "LDA forces on displaced atoms in VASP (48 atoms): 940 s on 32 vCPUs (AMD EPYC).", "LDA permittivity and Born charges by perturbation theory in VASP (48 atoms): 1,698 s on 32 vCPUs (AMD EPYC).", "LDA relaxation under constant forces in VASP (48 atoms): 338 s on 32 vCPUs (AMD EPYC).", "LDA levels on a fine mesh in VASP (48 atoms): 1,143 s on 32 vCPUs (AMD EPYC).", "HSE06 single point in VASP (48 atoms): 1,867 s on 32 vCPUs (AMD EPYC).", "dielectric-dependent hybrid single point in VASP (48 atoms): 1,434 s on 32 vCPUs (AMD EPYC)."]}